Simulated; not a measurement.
{"formula": "MnTe2", "space_group": "Pa-3", "property": "relaxed structure and ground state", "method": {"name": "PBEsol", "program": "VASP 6.6.1", "in_general": "The crystal is relaxed with density functional theory in VASP, a plane-wave PAW code, using PBEsol, a GGA functional, with spin. DFT starts from a learned potential's guess (PET-MAD or PET-OMat) where that lies near the starting structure, and from the starting structure too where the guess goes far. A few collinear magnetic orders are tried wherever a moment survives, and the relaxation keeps the starting symmetry unless such an order lowers it. All this is at 0 K, for perfectly ordered crystals, without zero-point energy, spin–orbit coupling, a Hubbard U or long-range dispersion forces. VASP gives the energies, forces and stresses, and our own optimiser moves the atoms and the cell, with the stress corrected for the finite cutoff.", "caveats": ["The ground state's runs didn't search the filling of the open d or f shell, so a state of lower energy, perhaps with a gap, may have been missed."]}, "structure": {"cell": {"a": 6.367}, "sites": [["Mn", "4a", 0, 0, 0], ["Te", "8c", 0.3652, 0.3652, 0.3652]], "relaxed_in": "PBEsol", "starting_structure": "a measured one from the Crystallography Open Database", "before_relaxation": {"space_group": "Pa-3", "cell": {"a": 6.943}, "sites": [["Mn", "4a", 0, 0, 0], ["Te", "8c", 0.386, 0.386, 0.386]]}}, "values": {"volume_Å3_per_atom": 21.5, "density_g_per_cm3": 7.98, "formation_energy_eV_per_atom": -0.107, "band_gap_eV": 0.0, "magnetic_order": "antiferromagnetic", "net_spin_moment_μB_per_formula_unit": 0.0, "largest_atomic_spin_moment_μB": 2.22}, "measured": ["Measured at an unlisted temperature: a = 6.943 Å (Elliott, Journal of the American Chemical Society, 1937; COD 1011352). Cells that old were often given in kX units, and so may be 0.2% too short. The relaxed volume is 22.9% smaller. In the measured cell, the relaxed fractional coordinates put every atom within 0.25 Å of its measured place. One Te atom's nearest Te in the measured crystal lies at 2.74 Å, and in the relaxed one those two lie 2.97 Å apart. Either the calculation or the measurement may be at fault, since published coordinates are often much less sure than the cell."], "notes_on_the_results": {"notes": ["Relaxed MnTe₂: space group Pa-3, 12 atoms in the primitive cell, 21.50 Å³ per atom, 7.98 g/cm³", "Neighbours: Mn has 6 Te at 2.62 Å [MnTe₆ octahedron, angles 84 to 96°]. Te has 3 Mn at 2.62 Å and 1 Te at 2.97 Å.", "DFT ends in this structure both from the starting structure and from a learned potential's guess.", "Formation energy: −0.107 eV per atom, from α-Mn (space group I-43m, taken as ferrimagnetic, unlike the real metal) and trigonal Te (space group P3_121).", "Magnetism: antiferromagnetic, with no net moment. Spins are opposed in 2/3 of the Mn–Mn pairs at 4.50 Å and in 1/3 at 6.37 Å. The moments within atomic spheres, whose radii are about 0.4 of each atom's shortest bond and so grow with it, are Mn ±2.22 μB.", "This is the lowest state found from 27 collinear starts. On the structure relaxed from parallel spins, rougher runs with fewer k-points give the states these energies in meV per Mn, by the share of Mn–Mn pairs that are opposed: this order (2/3 at 4.45 Å and 1/3 at 6.29 Å), −65; 2/3 at 4.45 Å and none at 6.29 Å, −55; half at 4.45 Å and none at 6.29 Å (1.6 to 1.9 μB on Mn), −38; half at 4.45 Å and 2/3 at 6.29 Å (1.7 μB on Mn), −30; parallel (1.2 μB on Mn), 0. With each relaxed and with the full k-points, this state lies 82 meV per Mn below parallel spins. The list leaves out further states, from −29 up.", "This order strains the crystal by up to 0.2%, which is averaged out in the structure above.", "Band gap (PBEsol): none, so it is a metal. The density of states at the Fermi level, averaged over about 0.1 eV, is 0.69 per eV per atom."]}, "run_times": {"this_calculation": ["VASP, PBEsol single point, 27 runs (12 atoms): from 25 s (5×5×5 k-mesh, light settings) to 4.1 min (256 k-points, spin-polarised) on 16 vCPUs, summing to 34 min.", "VASP, PBEsol single point, 13 runs (24 atoms, spin-polarised): from 2.5 min (4×4×4 k-mesh, light settings) to 9.7 min (128 k-points) on 32 vCPUs, summing to 68 min.", "The learned potential PET-OMat, finite-difference Hessian to precondition DFT's relaxation, 11 runs: from 8 s to 12 s (both of those: 12 atoms) on 4 vCPUs (AMD EPYC), summing to 1.9 min.", "VASP, PBEsol relaxation, 9 runs (12 atoms, spin-polarised): from 2.0 min (5×5×5 k-mesh, 3 steps) to 15 min (54 k-points, 13 steps) on 16 vCPUs, summing to 62 min.", "VASP, PBEsol relaxation, 2 runs (24 atoms, 48 k-points, spin-polarised): 11 min (4 steps) and 43 min (10 steps) on 32 vCPUs.", "VASP, PBEsol single point with band energies (24 atoms, 100 k-points, bands at 70 k-points, spin-polarised): 23 min on 32 vCPUs (AMD EPYC).", "Together these used 103 vCPU-hours."]}}